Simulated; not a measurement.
{"property": "formation energy and charge levels of a defect in a 2D semiconductor or insulator", "host": "monolayer SnSe (puckered)", "formula": "SnSe", "defect": "Sn on a site of Se", "symbol": "Sn_Se", "series": ["Atoms on a site of Se, in monolayer SnSe, with what is put in changing", "Monolayers with Sn on the site of an anion, with the host changing"], "method": "Plane-wave PAW DFT in our DFT code, on a free-standing monolayer that repeats only in its plane, with no symmetry and no vibrations. r²SCAN+rVV10 made 83 rough relaxations in a cell of 48 sites at one k-point, from different sites, remade bonds, random moves and net spins, and from the lowest neutral shapes among 120 relaxations in the learned potential PET-MAD and in another. r²SCAN+rVV10 relaxed the lowest few at each charge in the main cell of 100 sites at Γ, and HSE06, which has no dispersion here, relaxed the lowest few of those, and each charge's shape at the next. r²SCAN+rVV10 also tried HSE06's lowest. rev-vdW-DF2 relaxed only r²SCAN+rVV10's lowest, or failing that HSE06's. Each of these three functionals has its own lattice, which is held. Forces were brought under 0.025 eV/Å. The charges from −2 to +2 were tried. The screened hybrid is a single point on HSE06's structure. It is r²SCAN with a share of exact exchange that follows the sheet's calculated screening, from 7% at short range to 100% at long range. Spin–orbit coupling is only in the values that name it, which are single points with any moment along the normal. Each listed charge's lowest state in the main cell was tested by our DFT code's search for lower electronic states. A charged cell is corrected to a lone defect by our own form of the dielectric-slab correction (after Komsa and others, Phys. Rev. X 4, 031044), with r²SCAN+rVV10's static polarisabilities and the far atoms' potentials.", "lab_check_and_known_error": "This kind missed its lab check for levels, sites and ionisation energies, and passed it for the type of doping. The levels were measured by tunnelling in Mo and W dichalcogenides on substrates, while these sheets are free, and are themselves uncertain by 0.1 to 0.35 eV. With spin–orbit shifts added, HSE06's one-electron levels missed 21 measured depths by 0.30 eV on average (14% of the gap, against a mark of 10%), mostly by being shallower, and ordered 87% of clearly different pairs rightly. Its charge transition levels missed 12 by 0.29 eV (15%), the screened hybrid's by 0.27 (14%), and both ordered only 55% rightly. HSE06 had the measured type of doping in 24 of 26 cases, and the site, shape or spin in 10 of 14, some of them measured on thicker crystals, and two hosts' ionisation energies missed by 3% on average. Before doubtful measurements were set aside those were 25 of 29, 10 of 15 and, for three hosts, 6%. No formation energy was checked against a measurement. In r²SCAN+rVV10, and mostly in Mo and W dichalcogenides, a cell about twice as large moved formation energies and levels by 0.02 eV on average (under 1% of the mean energy or gap), though a shallow carrier's can move by 0.2. In that functional VASP repeated 49 formation energies to 0.02 eV on average (0.7% of their mean size), and 99 levels to under 0.01 eV (0.3% of the gap). In 59 cases from across this kind, a search with three times the starts found an HSE06 state that was over 0.1 eV lower (4% of a typical gap) at 10 of 195 charges, by up to 0.85 eV, though at none in a Mo or W dichalcogenide.", "definitions": "A defect counts as named while its guests stay near their sites and no other atom leaves its own by most of a bond. Other defects of the same atoms, such as swaps, weren't searched in full. Charge transition levels are thermodynamic, between the lowest shapes and spins found at each charge, and include the weakly screened energy of charging a sheet in vacuum. Of the band gaps, only the screened hybrid's and G₀W₀'s have that energy too, so a level just beyond another method's edge (a negative depth) can be inside a free sheet's gap. The screened hybrid's depths can be a few tenths of an eV too large, as its gap is mostly wider than G₀W₀'s and lacks spin–orbit coupling. A substrate or a dielectric would narrow the gap, and make donors and acceptors shallower. A carrier spreads over the cell if its mean weight on the outer half of the atoms is over 60% of that on all. A charge that is only such a carrier isn't counted, and a method that doesn't hold a charge has no value for its levels. A defect that is positive at mid-gap acts as a donor, and one that is negative as an acceptor, while a neutral one may still be a deep trap. There two charges are given where a level lies within 0.1 eV, and a neutral defect's spread carrier counts as given up. The screening length is 2π times the in-plane polarisability. One-electron levels are Kohn–Sham eigenvalues above that method's valence band, aligned by the far atoms with no charge correction. They're among the ten bands on either side of the last filled one, less those that spread over the cell. Without spin or spin–orbit coupling each holds two electrons. HSE06's solid reservoirs have r²SCAN+rVV10's cells, which are scaled to its own minimum unless they hold layers, chains or molecules. In a limit that is rich in one of the host's elements, the monolayer sets the other's, and no further compound is considered. A method in which the monolayer is unstable against its elements has no such limits. Heights count from the bent sheet, and nearest atoms are in Å from the defect's middle, with z along the normal. Moments are Hirshfeld's. A small v is a vacancy.", "notes": ["Sn_Se(+2) fits the model of its charge poorly, so its correction is less sure.", "In the screened hybrid the charge +1 is stable over less than 0.15 eV, which is within the method's error."], "host_values": {"lattice_constants_Å": {"HSE06": [4.196, 4.51], "r²SCAN+rVV10": [4.168, 4.492], "rev-vdW-DF2": [4.267, 4.393]}, "bonds_in_HSE06_Å": {"Sn–Se": [2.69, 2.82]}, "band_gap_eV": {"HSE06": 1.6, "screened hybrid": 2.19, "r²SCAN+rVV10": 1.39, "rev-vdW-DF2": 1.01, "r²SCAN+rVV10 with spin–orbit coupling": 1.3, "G₀W₀ from r²SCAN, on HSE06's structure": 2.22}, "valence_band_from_the_vacuum_eV": {"HSE06": -4.77, "screened hybrid": -5.08, "r²SCAN+rVV10": -4.65, "rev-vdW-DF2": -4.53, "r²SCAN+rVV10 with spin–orbit coupling": -4.64}, "static_screening_length_in_r²SCAN+rVV10_Å": 116.7, "carriers_trapped_by_the_perfect_sheet": {"about": "In the same cells and methods, the sheet with no defect was searched for a pair of holes or of electrons that traps itself, from joined atoms and broken bonds, and in HSE06 for a single carrier, from a few distortions. A positive depth means that they are lower trapped than in the band, and a negative one that the state is metastable. No barrier to trapping was calculated, and none of this was checked against a measurement.", "states": [{"carriers": "two electrons", "structure_in_HSE06": "Of the host's atoms, these have drawn together: Se–Sn from 3.37 to 2.87 Å, Se–Sn from 3.37 to 2.95 Å and Sn–Sn from 4.20 to 3.13 Å. Of the host's atoms, these have drawn apart: Se–Sn from 2.82 to 3.43 Å (×2). The sheet bends by 0.4 Å across the cell.", "transition": "(0/-2)", "below_the_conduction_band_eV": {"HSE06": -0.22, "screened hybrid": 0.1, "r²SCAN+rVV10": -0.31}}]}, "formation_energy_eV_per_formula_unit": {"HSE06": -0.79, "r²SCAN+rVV10": -0.65, "rev-vdW-DF2": -0.69}}, "formation_energy_when_neutral_eV": {"from α-Sn and solid Se (P3_121)": {"HSE06": 2.44, "r²SCAN+rVV10": 2.4, "rev-vdW-DF2": 2.17}, "Sn-rich": {"HSE06": 1.65, "r²SCAN+rVV10": 1.74, "rev-vdW-DF2": 1.49}, "Se-rich": {"HSE06": 3.23, "r²SCAN+rVV10": 3.05, "rev-vdW-DF2": 2.86}}, "charge_with_the_Fermi_level_at_mid_gap": {"HSE06": "0", "screened hybrid": "0", "r²SCAN+rVV10": "0", "rev-vdW-DF2": "0"}, "charges_stable_within_the_gap": {"HSE06": [2, 0, -1, -2], "screened hybrid": [2, 1, 0, -1, -2]}, "charge_transition_levels": [{"transition": "(+2/+1)", "from_the_vacuum_eV": {"HSE06": -4.41, "screened hybrid": -4.5, "r²SCAN+rVV10": -4.59, "rev-vdW-DF2": -4.46, "r²SCAN+rVV10 with spin–orbit coupling": -4.62}, "above_the_valence_band_eV": {"HSE06": 0.36, "screened hybrid": 0.59, "r²SCAN+rVV10": 0.06, "rev-vdW-DF2": 0.07, "r²SCAN+rVV10 with spin–orbit coupling": 0.03}, "below_the_conduction_band_eV": {"HSE06": 1.24, "screened hybrid": 1.61, "r²SCAN+rVV10": 1.32, "rev-vdW-DF2": 0.94, "r²SCAN+rVV10 with spin–orbit coupling": 1.27}, "notes_on_the_results": {"caution": ["In HSE06 the charge +1 is never the lowest (negative U)."]}}, {"transition": "(+1/0)", "from_the_vacuum_eV": {"HSE06": -4.44, "screened hybrid": -4.49, "r²SCAN+rVV10": -4.46, "rev-vdW-DF2": -4.4, "r²SCAN+rVV10 with spin–orbit coupling": -4.48}, "above_the_valence_band_eV": {"HSE06": 0.34, "screened hybrid": 0.59, "r²SCAN+rVV10": 0.19, "rev-vdW-DF2": 0.13, "r²SCAN+rVV10 with spin–orbit coupling": 0.17}, "below_the_conduction_band_eV": {"HSE06": 1.26, "screened hybrid": 1.6, "r²SCAN+rVV10": 1.2, "rev-vdW-DF2": 0.88, "r²SCAN+rVV10 with spin–orbit coupling": 1.13}, "notes_on_the_results": {"caution": ["In HSE06 the charge +1 is never the lowest (negative U)."]}}, {"transition": "(0/-1)", "from_the_vacuum_eV": {"HSE06": -3.77, "screened hybrid": -3.88, "r²SCAN+rVV10": -3.82, "rev-vdW-DF2": -3.79, "r²SCAN+rVV10 with spin–orbit coupling": -3.83}, "above_the_valence_band_eV": {"HSE06": 1.01, "screened hybrid": 1.21, "r²SCAN+rVV10": 0.83, "rev-vdW-DF2": 0.75, "r²SCAN+rVV10 with spin–orbit coupling": 0.81}, "below_the_conduction_band_eV": {"HSE06": 0.59, "screened hybrid": 0.98, "r²SCAN+rVV10": 0.56, "rev-vdW-DF2": 0.27, "r²SCAN+rVV10 with spin–orbit coupling": 0.49}}, {"transition": "(-1/-2)", "from_the_vacuum_eV": {"HSE06": -3.46, "screened hybrid": -3.42, "r²SCAN+rVV10": -3.43, "rev-vdW-DF2": -3.72, "r²SCAN+rVV10 with spin–orbit coupling": -3.43}, "above_the_valence_band_eV": {"HSE06": 1.31, "screened hybrid": 1.66, "r²SCAN+rVV10": 1.22, "rev-vdW-DF2": 0.81, "r²SCAN+rVV10 with spin–orbit coupling": 1.22}, "below_the_conduction_band_eV": {"HSE06": 0.29, "screened hybrid": 0.53, "r²SCAN+rVV10": 0.16, "rev-vdW-DF2": 0.2, "r²SCAN+rVV10 with spin–orbit coupling": 0.09}}, {"transition": "(+2/0)", "from_the_vacuum_eV": {"HSE06": -4.43, "screened hybrid": -4.49, "r²SCAN+rVV10": -4.53, "rev-vdW-DF2": -4.43, "r²SCAN+rVV10 with spin–orbit coupling": -4.55}, "above_the_valence_band_eV": {"HSE06": 0.35, "screened hybrid": 0.59, "r²SCAN+rVV10": 0.13, "rev-vdW-DF2": 0.1, "r²SCAN+rVV10 with spin–orbit coupling": 0.1}, "below_the_conduction_band_eV": {"HSE06": 1.25, "screened hybrid": 1.6, "r²SCAN+rVV10": 1.26, "rev-vdW-DF2": 0.91, "r²SCAN+rVV10 with spin–orbit coupling": 1.2}}], "agreement_of_the_methods": "HSE06, r²SCAN+rVV10 and rev-vdW-DF2 agree on the sign of the formation energy from the elements, and span 0.27 eV, or 11% of the largest. HSE06, screened hybrid, r²SCAN+rVV10 and rev-vdW-DF2 agree on its charge at mid-gap. From the vacuum, the 4 functionals' (+2/+1) levels span 0.18 eV, or 11% of HSE06's gap. From the vacuum, the 4 functionals' (+1/0) levels span 0.09 eV, or 6% of HSE06's gap. From the vacuum, the 4 functionals' (0/-1) levels span 0.11 eV, or 7% of HSE06's gap. From the vacuum, the 4 functionals' (-1/-2) levels span 0.30 eV, or 19% of HSE06's gap. From the vacuum, the 4 functionals' (+2/0) levels span 0.10 eV, or 6% of HSE06's gap.", "states": [{"charge": 2, "method": "HSE06", "net_spin_μB": 0, "structure": "One Sn lies 1.23 Å outwards and 1.23 Å sideways from a site of Sn, with 2 Se at 2.74 and 2.81 Å and 1 Sn at 2.88 Å. From it, that site's other neighbours are 1 Se at 4.23 Å. One Sn lies 0.98 Å inwards and 0.75 Å sideways from a site of Sn, with 2 Se at 2.69 and 2.79 Å and 2 Sn at 2.88 and 3.09 Å. A site of Se is empty, and around it Sn–Sn is 4.59 Å, against 4.20 Å in the perfect sheet. Those two sites are 2.70 Å apart. Of the host's atoms, these have drawn together: Se–Sn from 3.37 to 2.81 Å. The sheet bends by 0.2 Å across the cell.", "Bader_charges_e": ["Sn +0.66", "Sn +0.35"], "one_electron_levels_in_the_gap_eV": {"HSE06": [], "r²SCAN+rVV10 with spin–orbit coupling": ["1.12 (×2): empty"]}, "charge_correction_eV": 1.73, "nearest_atoms": ["Sn -1.04 0.11 -2.80", "Sn 0.78 0.08 -0.56", "Se 2.34 -1.97 -1.33", "Se -2.18 -2.01 -1.49", "Se 2.26 2.31 -1.36", "Se -1.96 2.38 -1.42", "Sn 2.35 1.95 1.34", "Sn -2.24 2.19 1.27", "Sn -1.95 -2.39 1.20", "Sn 2.31 -2.51 1.34", "Sn -4.36 -0.23 -1.62", "Sn 4.54 -0.23 -1.53", "Se 4.43 0.16 1.15"], "next_states_found": [{"higher_by_eV": {"HSE06": 0.13}, "net_spin_μB": 0, "structure": "One Sn lies 0.09 Å inwards and 0.32 Å sideways from a site of Se, with 1 Se at 2.78 Å and 3 Sn at 2.96, 3.00 and 3.02 Å. Of the host's atoms, these have drawn together: Se–Sn from 3.37 to 2.68 Å, Se–Sn from 3.37 to 2.90 Å and Se–Sn from 3.37 to 2.92 Å. Of the host's atoms, these have drawn apart: Se–Sn from 2.82 to 3.72 Å and Se–Sn from 2.82 to 3.74 Å. The sheet bends by 0.3 Å across the cell."}, {"higher_by_eV": {"HSE06": 0.18}, "net_spin_μB": 0, "structure": "One Sn lies 0.94 Å outwards and 0.29 Å sideways from a site of Se, with 5 Sn at 3.10 (×2), 3.29 and 3.34 (×2) Å. Of the host's atoms, these have drawn together: Se–Sn from 3.37 to 2.90 Å (×2). The sheet bends by 0.4 Å across the cell."}]}, {"charge": 1, "method": "HSE06", "net_spin_μB": 1, "structure": "One Sn lies 0.16 Å inwards and 0.31 Å sideways from a site of Se, with 1 Se at 2.82 Å and 4 Sn at 2.94, 2.98, 3.03 and 3.33 Å. Of the host's atoms, these have drawn together: Se–Sn from 3.37 to 2.96 Å. Of the host's atoms, these have drawn apart: Se–Sn from 2.82 to 3.57 Å. The sheet bends by 0.3 Å across the cell.", "largest_moments_μB": ["Sn 0.25", "Sn 0.25", "Sn 0.06", "Se 0.05"], "Bader_charges_e": ["Sn +0.04"], "one_electron_levels_in_the_gap_eV": {"HSE06": ["0.25: up, filled, 59% on Sn, 41% on Se", "0.85: down, empty, 70% on Sn, 30% on Se"], "r²SCAN+rVV10 with spin–orbit coupling": ["0.16: filled", "0.55: empty", "0.95: empty", "1.01: empty"]}, "charge_correction_eV": 0.43, "nearest_atoms": ["Sn 0.00 0.00 1.06", "Se 1.51 1.73 -0.58", "Sn -2.46 1.76 1.24", "Sn 2.18 1.71 2.06", "Sn -0.30 -0.73 -1.81", "Sn -2.30 -2.77 1.10", "Sn 1.79 -2.80 1.18", "Se 1.90 -2.44 -1.47", "Se -2.37 2.18 -1.38", "Se 4.04 -0.22 1.38"], "next_states_found": [{"higher_by_eV": {"HSE06": 0.04}, "net_spin_μB": 1, "structure": "One Sn lies 0.94 Å outwards and 0.18 Å sideways from a site of Se, with 5 Sn at 3.06, 3.15, 3.19, 3.24 and 3.29 Å. The sheet bends by 0.2 Å across the cell."}, {"higher_by_eV": {"HSE06": 0.05}, "net_spin_μB": 1, "structure": "One Sn lies 0.31 Å inwards and 0.46 Å sideways from a site of Se, with 1 Se at 2.81 Å and 4 Sn at 2.95, 2.99, 3.19 and 3.28 Å. From it, that site's other neighbours are 1 Sn at 3.37 Å. Of the host's atoms, these have drawn together: Se–Sn from 3.37 to 2.88 Å. The sheet bends by 0.3 Å across the cell."}]}, {"charge": 0, "method": "HSE06", "net_spin_μB": 0, "structure": "One Sn lies 0.24 Å inwards and 0.18 Å sideways from a site of Se, with 4 Sn at 2.90, 2.94 (×2) and 3.33 Å. The sheet bends by 0.3 Å across the cell.", "Bader_charges_e": ["Sn -0.13"], "one_electron_levels_in_the_gap_eV": {"HSE06": ["0.04: filled, 56% on Sn, 44% on Se", "0.21: filled, 68% on Sn, 32% on Se", "1.26: empty, 73% on Sn, 27% on Se"], "r²SCAN+rVV10 with spin–orbit coupling": ["0.04 (×2): filled", "0.19 (×2): filled", "0.91 (×2): empty"]}, "nearest_atoms": ["Sn 0.00 0.00 1.00", "Sn 2.26 1.51 2.02", "Sn -2.30 1.72 1.64", "Sn -0.04 -0.74 -1.83", "Se 1.84 1.95 -0.64", "Sn -2.05 -2.68 1.02", "Sn 1.93 -2.71 1.11", "Se -2.22 2.17 -1.03", "Se 2.08 -2.49 -1.54"], "next_states_found": [{"higher_by_eV": {"HSE06": 0.09}, "net_spin_μB": 0, "structure": "One Sn lies 0.08 Å inwards and 0.53 Å sideways from a site of Se, with 1 Se at 2.84 Å and 5 Sn at 2.95, 3.00, 3.11 and 3.16 (×2) Å. Around a taken site of Se, Sn–Sn has closed from 4.20 to 3.60 Å. Of the host's atoms, these have drawn together: Se–Sn from 3.37 to 2.91 Å. The sheet bends by 0.3 Å across the cell."}, {"higher_by_eV": {"HSE06": 0.3}, "net_spin_μB": 2, "structure": "One Sn lies 0.17 Å outwards and 0.16 Å sideways from a site of Se, with 5 Sn at 2.95 (×2), 2.98, 3.20 and 3.25 Å. The sheet bends by 0.2 Å across the cell."}]}, {"charge": -1, "method": "HSE06", "net_spin_μB": 1, "structure": "One Sn lies on a site of Se, with 5 Sn at 2.92 (×3) and 3.16 (×2) Å. The sheet bends by 0.2 Å across the cell.", "largest_moments_μB": ["Sn 0.34", "Sn 0.24", "Sn 0.08", "Sn 0.08"], "Bader_charges_e": ["Sn -0.36"], "one_electron_levels_in_the_gap_eV": {"HSE06": ["0.13 (×2): up, filled, 64% on Sn, 36% on Se", "0.47: up, filled, 67% on Sn, 33% on Se", "0.20: down, filled, 73% on Sn, 27% on Se", "0.25: down, filled, 61% on Sn, 39% on Se", "1.20: down, empty, 77% on Sn, 23% on Se"], "r²SCAN+rVV10 with spin–orbit coupling": ["0.09 (×2): filled", "0.19: filled", "0.23: filled", "0.45: filled", "0.93: empty"]}, "charge_correction_eV": 0.44, "nearest_atoms": ["Sn 0.00 0.00 1.33", "Sn 0.00 -0.48 -1.53", "Sn 2.24 1.81 1.81", "Sn -2.24 1.81 1.81", "Sn -1.95 -2.48 1.35", "Sn 1.96 -2.48 1.34", "Se 2.11 2.25 -0.86", "Se -2.11 2.25 -0.87", "Se -2.13 -2.26 -1.31", "Se 2.13 -2.26 -1.32"], "next_states_found": [{"higher_by_eV": {"HSE06": 0.1}, "net_spin_μB": 1, "structure": "One Sn lies 0.89 Å outwards and 0.24 Å sideways from a site of Se, with 5 Sn at 2.99 (×2), 3.07, 3.14 and 3.16 Å. Around a taken site of Se, Sn–Sn has closed from 4.20 to 3.69 Å."}]}, {"charge": -2, "method": "HSE06", "net_spin_μB": 0, "structure": "One Sn lies 0.88 Å outwards and 0.20 Å sideways from a site of Se, with 5 Sn at 2.97 (×2), 2.99 and 3.08 (×2) Å. The sheet bends by 0.2 Å across the cell.", "Bader_charges_e": ["Sn -0.48"], "one_electron_levels_in_the_gap_eV": {"HSE06": ["0.22: filled, 62% on Sn, 38% on Se", "0.39: filled, 72% on Sn, 28% on Se", "0.50: filled, 65% on Sn, 35% on Se"], "r²SCAN+rVV10 with spin–orbit coupling": ["0.19 (×2): filled", "0.33 (×2): filled", "0.44 (×2): filled"]}, "charge_correction_eV": 1.83, "nearest_atoms": ["Sn 0.00 0.00 2.32", "Sn 0.00 -0.14 -0.67", "Sn 2.14 1.96 1.66", "Sn -2.14 1.96 1.66", "Sn -1.92 -2.28 1.54", "Sn 1.92 -2.28 1.54", "Se 2.10 2.35 -1.06", "Se -2.10 2.35 -1.06", "Se 2.13 -2.09 -1.15", "Se -2.13 -2.10 -1.15"], "next_states_found": [{"higher_by_eV": {"HSE06": 0.05}, "net_spin_μB": 0, "structure": "One Sn lies 0.34 Å inwards and 0.13 Å sideways from a site of Se, with 5 Sn at 2.85, 2.91 (×2) and 3.05 (×2) Å. Of the host's atoms, these have drawn apart: Se–Sn from 2.82 to 3.32 Å (×2). The sheet bends by 0.2 Å across the cell."}]}], "lowest_neutral_shapes_of_the_search": [{"method": "r²SCAN+rVV10, roughly, in the small cell", "above_the_lowest_eV": 0.0, "net_spin_μB": 0, "structure": "One Sn lies 0.22 Å inwards and 0.18 Å sideways from a site of Se, with 5 Sn at 2.92 (×2), 2.95, 3.26 and 3.33 Å and 1 Se at 3.07 Å. The sheet bends by 0.3 Å across the cell."}, {"method": "r²SCAN+rVV10, roughly, in the small cell", "above_the_lowest_eV": 0.13, "net_spin_μB": 0, "structure": "One Sn lies 0.15 Å inwards and 0.44 Å sideways from a site of Se, with 1 Se at 2.82 Å and 5 Sn at 2.96 (×2), 3.07, 3.15 and 3.18 Å. Around a taken site of Se, Sn–Sn has closed from 4.23 to 3.65 Å. Of the host's atoms, these have drawn together: Se–Sn from 3.36 to 2.87 Å. Of the host's atoms, these have drawn apart: Se–Sn from 2.81 to 3.32 Å. The sheet bends by 0.2 Å across the cell."}, {"method": "r²SCAN+rVV10, roughly, in the small cell", "above_the_lowest_eV": 0.22, "net_spin_μB": 0, "structure": "One Sn lies 0.94 Å outwards and 0.36 Å sideways from a site of Se, with 5 Sn at 3.00 (×2), 3.02 and 3.25 (×2) Å. Around a taken site of Se, Sn–Sn has closed from 4.23 to 3.55 Å."}, {"method": "r²SCAN+rVV10, roughly, in the small cell", "above_the_lowest_eV": 0.27, "net_spin_μB": 2, "structure": "One Sn lies 0.27 Å outwards and 0.17 Å sideways from a site of Se, with 5 Sn at 2.96 (×2), 2.98, 3.17 and 3.22 Å."}], "run_times": ["r²SCAN+rVV10 single point in our DFT code (48 atoms): 23 s on 4 vCPUs (AMD EPYC).", "r²SCAN+rVV10 rough relaxations of the search, up to eight in turn, in our DFT code, 21 runs (48 atoms): 71 to 2,259 s each on 4 vCPUs (AMD EPYC, Intel Xeon).", "relaxations with a learned potential, and not DFT (48 atoms): 6 s on one shared H100.", "relaxations with the learned potential PET-MAD, and not DFT (48 atoms): 103 s on 16 vCPUs (AMD EPYC).", "r²SCAN+rVV10 single point in our DFT code, 7 runs (100 atoms): 42 to 139 s each on 16 vCPUs (AMD EPYC, Intel Xeon).", "r²SCAN+rVV10 relaxation in our DFT code, 17 runs (100 atoms): 83 to 520 s each on 16 vCPUs (AMD EPYC, Intel Xeon).", "HSE06 single point in our DFT code (100 atoms): 12 s on one H200.", "HSE06 relaxation in our DFT code, 24 runs (100 atoms): 12 to 42 s each on one H200.", "HSE06 search for a lower electronic state in our DFT code, 5 runs (100 atoms): 30 to 38 s each on one H200.", "r²SCAN+rVV10 search for a lower electronic state in our DFT code, 8 runs (100 atoms): 130 to 402 s each on 16 vCPUs (AMD EPYC, Intel Xeon).", "screened hybrid single point in our DFT code (100 atoms): 36 s on one H200.", "screened hybrid single point with a search for a lower electronic state in our DFT code, 5 runs (100 atoms): 49 to 102 s each on one H200.", "rev-vdW-DF2 single point in our DFT code (100 atoms): 33 s on 16 vCPUs (AMD EPYC).", "rev-vdW-DF2 relaxation with a search for a lower electronic state in our DFT code, 5 runs (100 atoms): 68 to 406 s each on 16 vCPUs (AMD EPYC, Intel Xeon).", "r²SCAN+rVV10 spin–orbit single point in our DFT code (100 atoms): 15 s on one H200.", "r²SCAN+rVV10 spin–orbit single point with a search for a lower electronic state in our DFT code, 5 runs (100 atoms): 11 to 32 s each on one H200.", "HSE06 search for a lower electronic state in our DFT code (100 atoms): 896 s on 16 vCPUs (AMD EPYC).", "HSE06 search for a lower electronic state in our DFT code, in which at least one calculation stopped for want of memory, 2 runs (100 atoms): 1,515 to 1,617 s each on 16 vCPUs (Intel Xeon).", "HSE06 search for a lower electronic state in our DFT code, 2 runs (100 atoms): 716 to 1,076 s each on 60 vCPUs (AMD EPYC, Intel Xeon)."]}